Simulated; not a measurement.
{"formula": "CaCoZn", "space_group": "Cm", "property": "relaxed structure and formation energy", "method": {"name": "r²SCAN", "program": "dft", "known_error": "On magnetic metals in our tests, it missed measured formation enthalpies by 0.08 eV per atom and volumes by 2% on average. Its competing phases and elements may have used any of our builds. Put on one zero, their energies agreed within 0.13 meV per atom in nine of ten, but about one magnetic run in fifty ended in another state."}, "notes": ["A learned potential took the relaxation's first steps, and DFT finished it. No distortion of lower symmetry was looked for, except any that an order of spins or orbitals brings, so the crystal may be unstable against one.", "The hull is built from a list of measured and predicted phases of these elements, in the same method. Most of those were relaxed by a learned potential and then loosely by DFT, which in a few left the potential's cell as it was.", "In our tests the cohesive energies of 22 transition metals missed by 0.4 eV per atom on average, and a compound carries its elements' errors in proportion.", "The states at the Fermi level are averaged over about 0.1 eV.", "A label such as Ca1 counts that element's sites, in the structure's order.", "r²SCAN puts the magnetic metals Cr, Fe and Co too low in energy beside many of their compounds, so one that has been made can seem unstable, most of all where that element is among its competing phases. In our tests, the formation energies of CoSb, Co₂P, Zr₂Co, HfCo₂, FeGe, FeSi and Cr₃Si lay about 0.1 to 0.2 eV per atom above measured ones, but those of Pt's alloys with Cr or Fe (CrPt₃, FePt, FePt₃ and Fe₃Pt) lay about as far below.", "r²SCAN can give a metal moments that are too large, or that the real one lacks, and can choose the wrong order."], "structure": {"cell": {"a": 10.472, "b": 4.062, "c": 5.317, "beta": 93.87}, "sites": [["Ca", "2a", 0, 0, 0], ["Ca", "2a", 0.4301, 0, 0.5036], ["Co", "2a", 0.1619, 0, 0.5358], ["Co", "2a", 0.6999, 0, 0.7435], ["Zn", "2a", 0.2732, 0, 0.9855], ["Zn", "2a", 0.7069, 0, 0.2612]], "relaxed_in": "r²SCAN", "before_relaxation": {"source": "a calculated one from the Alexandria database", "space_group": "Cm", "cell": {"a": 10.503, "b": 4.075, "c": 5.334, "beta": 93.78}, "sites": [["Ca", "2a", 0, 0, 0], ["Ca", "2a", 0.4214, 0, 0.5054], ["Co", "2a", 0.1521, 0, 0.5433], ["Co", "2a", 0.6944, 0, 0.737], ["Zn", "2a", 0.2737, 0, 0.9815], ["Zn", "2a", 0.7005, 0, 0.258]]}}, "values": {"formation_energy_eV_per_atom": -0.051, "energy_above_hull_meV_per_atom": 117, "cohesive_energy_eV_per_atom": 2.81, "band_gap_eV": 0.0, "states_at_fermi_level_per_eV_per_atom": 0.29, "unenhanced_sommerfeld_coefficient_mJ_per_K2_per_mol_of_atoms": 0.69, "density_g_per_cm3": 4.84, "volume_Å3_per_atom": 18.8, "magnetic_order": "ferromagnetic", "kind_of_order_is_decided_in_this_method": true, "net_moment_μB_per_formula_unit": 1.36, "dimensions_of_bonding": 3, "is_polar": true, "nearest_neighbours_Å": {"Co–Co": 2.33, "Co–Zn": 2.5, "Ca–Co": 2.82, "Ca–Zn": 2.87}, "neighbours": {"Ca1": "6 Zn at 2.87 to 3.45 Å, 5 Co at 3.09 to 3.34 Å and 4 Ca (2 at 3.37 and 2 at 3.48 Å)", "Ca2": "6 Co at 2.82 to 3.46 Å, 5 Zn at 3.11 to 3.29 Å and 4 Ca (2 at 3.37 and 2 at 3.48 Å)", "Co1": "2 Co at 2.33 Å, 3 Zn (2 at 2.56 and 1 at 2.59 Å) and 5 Ca at 2.82 to 3.22 Å", "Co2": "2 Co at 2.33 Å, 4 Zn (2 at 2.50, 1 at 2.57 and 1 at 2.75 Å) and 6 Ca at 3.02 to 3.46 Å [icosahedron]", "Zn1": "3 Co (2 at 2.50 and 1 at 2.59 Å), 2 Zn at 2.63 Å and 5 Ca at 2.87 to 3.14 Å", "Zn2": "4 Co (2 at 2.56, 1 at 2.57 and 1 at 2.75 Å), 2 Zn at 2.63 Å and 6 Ca at 3.22 to 3.45 Å [distorted icosahedron]"}, "lowest_mixture_of_other_formulas": [{"formula": "CaZn", "space_group": "Pnma", "share_of_atoms": 0.667, "formation_energy_eV_per_atom": -0.252, "structure_is_by_analogy": true}, {"formula": "Co", "share_of_atoms": 0.333}], "energy_above_that_mixture_meV_per_atom": 117}, "notes_on_the_results": {"notes": ["The formation energy is relative to fcc Ca, ferromagnetic fcc Co (lower in r²SCAN than its usual form) and hcp Zn.", "Another structure of this formula, one built by analogy with a form of MgCoZn, in space group Imma, lies 20 meV per atom above the crystal.", "Its electrons could fill whole bands, but these overlap the next by at least 1.30 eV."]}, "run_times": {"relaxation_and_ground_state": ["The learned potential PET-OMat, first guess at the structure, which DFT may not use (6 atoms): 9 s on 4 vCPUs (Intel Xeon).", "r²SCAN single point, 6 runs (6 atoms): from 22 s (400 k-points, light settings) to 52 s (400 k-points, spin-polarised, light settings) on 4 vCPUs (Intel Xeon), summing to 4.1 min.", "r²SCAN single point, 15 runs (spin-polarised): from 11 s (12 atoms, 200 k-points, light settings) to 3.1 min (24 atoms, 192 k-points) on 16 vCPUs, summing to 9.5 min.", "r²SCAN relaxation, 3 runs (spin-polarised, 5 steps): from 20 s (6 atoms, 360 k-points) to 80 s (24 atoms, 90 k-points) on 16 vCPUs (AMD EPYC), summing to 2.1 min.", "r²SCAN single point with band energies (6 atoms, 768 k-points, bands at 514 k-points, spin-polarised): 64 s on 16 vCPUs (Intel Xeon).", "Together these used 3.7 vCPU-hours."]}}